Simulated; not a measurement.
{"formula": "BaSrLaNbO6", "space_group": "P222", "property": "electric field gradients and quadrupole couplings", "method": {"name": "r²SCAN", "program": "dft", "known_error": "In our tests on 74 crystals, 83 quadrupole couplings of various elements lay typically 10% from the measured ones, and within 25% four times in five, though small ones can be far off."}, "notes": ["The gradients are for atoms at rest. Vzz is the tensor's principal value of largest size. A coupling is the size of eQVzz/h, for the isotope's tabulated quadrupole moment Q (Stone, IAEA, INDC(NDS)-0833, 2021). A site's number counts its element's sites in the structure's order.", "The remaining notes are on the crystal's structure and ground state.", "In a wide-gap oxide of Ti, V, Nb, Ta, Mo or W, the gap in r²SCAN is typically 0 to 15% below the measured edge of absorption, by our tests."], "caution": "Some of these results are doubtful; see the notes after them.", "values": {"sites": {"Ba1": {"Vzz_1e21_V_per_m2": 12.0, "asymmetry": 0.09, "isotope": "137Ba", "quadrupole_coupling_size_MHz": 68.5, "highest_NQR_line_MHz": 34.3}, "Ba2": {"Vzz_1e21_V_per_m2": -9.0, "asymmetry": 0.43, "isotope": "137Ba", "quadrupole_coupling_size_MHz": 51.4, "highest_NQR_line_MHz": 26.5}, "Ba3": {"Vzz_1e21_V_per_m2": 16.6, "asymmetry": 0.66, "isotope": "137Ba", "quadrupole_coupling_size_MHz": 94.8, "highest_NQR_line_MHz": 50.7}, "Ba4": {"Vzz_1e21_V_per_m2": -6.53, "asymmetry": 0.11, "isotope": "137Ba", "quadrupole_coupling_size_MHz": 37.3, "highest_NQR_line_MHz": 18.7}, "Sr1": {"Vzz_1e21_V_per_m2": 17.0, "asymmetry": 0.03, "isotope": "87Sr", "quadrupole_coupling_size_MHz": 126, "highest_NQR_line_MHz": 20.9}, "Sr2": {"Vzz_1e21_V_per_m2": 16.1, "asymmetry": 0.01, "isotope": "87Sr", "quadrupole_coupling_size_MHz": 119, "highest_NQR_line_MHz": 19.8}, "Sr3": {"Vzz_1e21_V_per_m2": 11.9, "asymmetry": 0.6, "isotope": "87Sr", "quadrupole_coupling_size_MHz": 87.7, "highest_NQR_line_MHz": 14.2}, "Sr4": {"Vzz_1e21_V_per_m2": 7.75, "asymmetry": 0.15, "isotope": "87Sr", "quadrupole_coupling_size_MHz": 57.2, "highest_NQR_line_MHz": 9.51}, "La": {"Vzz_1e21_V_per_m2": 1.14, "asymmetry": 0.81, "isotope": "139La", "quadrupole_coupling_size_MHz": 5.69, "highest_NQR_line_MHz": 1.13}, "Nb": {"Vzz_1e21_V_per_m2": -0.69, "asymmetry": 0.74, "Vzz_axis": "at 38° to its shortest bond (to O)", "isotope": "93Nb", "quadrupole_coupling_size_MHz": 5.38, "highest_NQR_line_MHz": 0.855}, "O1": {"Vzz_1e21_V_per_m2": 1.6, "asymmetry": 0.71, "isotope": "17O", "quadrupole_coupling_size_MHz": 0.992, "highest_NQR_line_MHz": 0.275}, "O2": {"Vzz_1e21_V_per_m2": 1.57, "asymmetry": 0.66, "isotope": "17O", "quadrupole_coupling_size_MHz": 0.971, "highest_NQR_line_MHz": 0.272}, "O3": {"Vzz_1e21_V_per_m2": -1.32, "asymmetry": 0.71, "isotope": "17O", "quadrupole_coupling_size_MHz": 0.816, "highest_NQR_line_MHz": 0.227}, "O4": {"Vzz_1e21_V_per_m2": -1.58, "asymmetry": 0.58, "isotope": "17O", "quadrupole_coupling_size_MHz": 0.978, "highest_NQR_line_MHz": 0.277}, "O5": {"Vzz_1e21_V_per_m2": 1.45, "asymmetry": 0.8, "isotope": "17O", "quadrupole_coupling_size_MHz": 0.895, "highest_NQR_line_MHz": 0.245}, "O6": {"Vzz_1e21_V_per_m2": -1.39, "asymmetry": 0.79, "isotope": "17O", "quadrupole_coupling_size_MHz": 0.863, "highest_NQR_line_MHz": 0.236}}}, "structure": {"cell": {"a": 8.595, "b": 8.589, "c": 8.534}, "sites": [["Ba", "1a", 0, 0, 0], ["Ba", "1b", 0.5, 0, 0], ["Ba", "1c", 0, 0.5, 0], ["Ba", "1g", 0, 0.5, 0.5], ["Sr", "1d", 0, 0, 0.5], ["Sr", "1e", 0.5, 0.5, 0], ["Sr", "1f", 0.5, 0, 0.5], ["Sr", "1h", 0.5, 0.5, 0.5], ["La", "4u", 0.2519, 0.251, 0.2507], ["Nb", "4u", 0.2533, 0.2488, 0.745], ["O", "4u", 0.0241, 0.2713, 0.7851], ["O", "4u", 0.2036, 0.207, 0.5208], ["O", "4u", 0.2406, 0.022, 0.7927], ["O", "4u", 0.2738, 0.4775, 0.7006], ["O", "4u", 0.2968, 0.2905, 0.9741], ["O", "4u", 0.4795, 0.2244, 0.6972]], "relaxed_in": "r²SCAN", "starting_structure": "a calculated one from the Materials Project"}, "ground_state": {"method": "r²SCAN", "program": "dft", "energy_above_hull_meV_per_atom": 38, "magnetic_order": "none"}, "notes_on_the_results": {"notes": ["By Löwdin's projections, Nb's d orbitals hold 3.04 electrons, and dxy + dx²−y² − (dxz + dyz)/2 − dz² is 0.00, with z along the axis of Vzz. These counts move charge from anions to cations, so they compare only between sites with like neighbours, and to about 0.03 electron. A positive imbalance makes Vzz more positive, but uneven p orbitals, which aren't counted, often outweigh it.", "Where the asymmetry is near 1, Vzz's sign and axis say little."]}, "run_times": {"this_property": ["r²SCAN single point with electric field gradients (40 atoms, 54 k-points): 52 s on 16 vCPUs (Intel Xeon).", "r²SCAN single point (40 atoms, 54 k-points): 25 s on 16 vCPUs (AMD EPYC).", "Together these used 21 vCPU-minutes."]}}